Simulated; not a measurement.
{"formula": "C8H11NO3S2", "space_group": "P-1", "property": "relaxed structure and formation energy", "method": {"name": "r²SCAN+rVV10", "program": "dft", "known_error": "On molecular and organic crystals with hydrogen in our tests, none with a Hubbard U, it put 14 formation energies 0.1 eV per atom below their measured enthalpies, and made volumes 5% too small, on average. Its competing phases and elements may have used any of our builds. Put on one zero, their energies agreed within 0.13 meV per atom in nine of ten, but about one magnetic run in fifty ended in another state."}, "notes": ["The hull is built from a list of measured and predicted phases of these elements, in the same method. Most of those were relaxed by a learned potential and then loosely by DFT, which in a few left the potential's cell as it was.", "The formation energy leaves out zero-point energy, which matters with so much hydrogen.", "The cohesive energy is relative to free atoms, and not to free molecules.", "An organic compound can lie far above the hull and still keep, since its bonds change only over high barriers.", "The groups are judged by their atoms' distances, and leave out bonds to metals.", "A label such as C1 counts that element's sites, in the structure's order.", "The formation energy is relative to graphite, H₂ molecules, O₂ molecules, N₂ molecules and orthorhombic S₈.", "Our list of phases has no other structure of this formula, so none was compared.", "In a crystal of molecules, the gap in r²SCAN+rVV10 was typically 35 to 45% narrower than by G₀W₀ in our tests."], "values": {"formation_energy_eV_per_atom": -0.209, "energy_above_hull_meV_per_atom": 277, "cohesive_energy_eV_per_atom": 4.48, "band_gap_eV": 2.91, "gap_is_direct": false, "least_direct_gap_eV": 2.95, "density_g_per_cm3": 1.55, "volume_Å3_per_atom": 9.97, "magnetic_order": "none", "covalent_groups_of_non_metals_per_formula_unit": {"C8H11NO3S2": 1}, "dimensions_of_bonding": 0, "is_polar": false, "nearest_neighbours_Å": {"C–H": 1.08, "C–O": 1.21, "C–C": 1.35, "C–N": 1.36, "O–N": 1.38, "C–S": 1.67}, "neighbours": {"C1": "1 H at 1.08 Å, 1 C at 1.35 Å and 1 S at 1.72 Å (C–C–S 112°)", "C2": "2 C at 1.35 and 1.48 Å and 1 N at 1.39 Å", "C3 and C8": "3 H at 1.09 Å and 1 C at 1.48 to 1.52 Å", "C4": "2 O at 1.21 and 1.33 Å (124° apart) and 1 C at 1.52 Å", "C5": "3 H at 1.09 Å and 1 O at 1.44 Å", "C6": "1 H at 1.10 Å, 1 O at 1.45 Å and 2 C at 1.52 Å", "C7": "1 N at 1.36 Å and 2 S at 1.67 and 1.73 Å", "H1, H2, H3, H4, H5, H6, H7, H8, H9, H10 and H11": "1 C at 1.08 to 1.10 Å", "O1": "1 C at 1.21 Å", "O2": "1 N at 1.38 Å and 1 C at 1.45 Å (N–O–C 114°)", "O3": "2 C at 1.33 and 1.44 Å (115° apart)", "N": "2 C at 1.36 and 1.39 Å and 1 O at 1.38 Å", "S1": "2 C at 1.72 and 1.73 Å (93° apart)", "S2": "1 C at 1.67 Å"}, "lowest_mixture_of_other_formulas": [{"formula": "H2O", "space_group": "R-3", "share_of_atoms": 0.36, "formation_energy_eV_per_atom": -1.067, "structure_is_from": "the Materials Project"}, {"formula": "C", "share_of_atoms": 0.31}, {"formula": "(NH4)2S5", "space_group": "P2_1/c", "share_of_atoms": 0.225, "formation_energy_eV_per_atom": -0.3, "structure_is_from": "the Materials Project"}, {"formula": "(NH4)2S", "space_group": "Fm-3m", "share_of_atoms": 0.055, "formation_energy_eV_per_atom": -0.377, "structure_is_from": "OQMD"}, {"formula": "CH4", "space_group": "I-43m", "share_of_atoms": 0.05, "formation_energy_eV_per_atom": -0.258, "structure_is_from": "the Materials Project"}], "energy_above_that_mixture_meV_per_atom": 277}, "structure": {"cell": {"a": 7.669, "b": 8.341, "c": 9.273, "alpha": 113.59, "beta": 92.4, "gamma": 110.22}, "sites": [["C", "2i", 0.0034, 0.4153, 0.1364], ["C", "2i", 0.0215, 0.7426, 0.9985], ["C", "2i", 0.1997, 0.8859, 0.1155], ["C", "2i", 0.1987, 0.1729, 0.6467], ["C", "2i", 0.2737, 0.2879, 0.455], ["C", "2i", 0.2759, 0.1071, 0.756], ["C", "2i", 0.3062, 0.3659, 0.1043], ["C", "2i", 0.3002, 0.9217, 0.6677], ["H", "2i", 0.1015, 0.5283, 0.8213], ["H", "2i", 0.1378, 0.1949, 0.3706], ["H", "2i", 0.1884, 0.8998, 0.2363], ["H", "2i", 0.1649, 0.8062, 0.5946], ["H", "2i", 0.2326, 0.0248, 0.117], ["H", "2i", 0.2699, 0.4235, 0.5355], ["H", "2i", 0.3156, 0.8423, 0.0792], ["H", "2i", 0.3577, 0.886, 0.755], ["H", "2i", 0.3882, 0.309, 0.3904], ["H", "2i", 0.3992, 0.938, 0.5886], ["H", "2i", 0.4126, 0.2211, 0.8292], ["O", "2i", 0.0554, 0.2035, 0.6494], ["O", "2i", 0.1507, 0.0739, 0.8631], ["O", "2i", 0.3166, 0.199, 0.549], ["N", "2i", 0.1507, 0.2382, 0.984], ["S", "2i", 0.2368, 0.5348, 0.2397], ["S", "2i", 0.4793, 0.6397, 0.8757]], "relaxed_in": "r²SCAN+rVV10", "before_relaxation": {"source": "a measured one from the Crystallography Open Database", "space_group": "P-1", "cell": {"a": 7.802, "b": 8.622, "c": 9.441, "alpha": 113.84, "beta": 91.18, "gamma": 109.04}, "sites": [["C", "2i", 0.0078, 0.4108, 0.1339], ["C", "2i", 0.0124, 0.7393, 0.9956], ["C", "2i", 0.1829, 0.8765, 0.108], ["C", "2i", 0.2066, 0.1796, 0.6554], ["C", "2i", 0.2784, 0.2875, 0.4651], ["C", "2i", 0.2831, 0.1133, 0.7588], ["C", "2i", 0.3036, 0.3593, 0.1011], ["C", "2i", 0.3051, 0.9329, 0.6688], ["H", "2i", 0.088, 0.548, 0.837], ["H", "2i", 0.1589, 0.2125, 0.4009], ["H", "2i", 0.172, 0.895, 0.217], ["H", "2i", 0.1873, 0.8413, 0.6114], ["H", "2i", 0.212, 0, 0.112], ["H", "2i", 0.2782, 0.4056, 0.5332], ["H", "2i", 0.288, 0.846, 0.077], ["H", "2i", 0.354, 0.899, 0.7411], ["H", "2i", 0.3688, 0.3001, 0.399], ["H", "2i", 0.3879, 0.9439, 0.5966], ["H", "2i", 0.397, 0.209, 0.819], ["O", "2i", 0.0673, 0.2102, 0.6609], ["O", "2i", 0.162, 0.0818, 0.8666], ["O", "2i", 0.3222, 0.2047, 0.5581], ["N", "2i", 0.1573, 0.24, 0.9854], ["S", "2i", 0.2323, 0.5229, 0.233], ["S", "2i", 0.4879, 0.6482, 0.8798]]}}, "measured": ["Measured at 300 K: a = 7.802 Å, b = 8.622 Å, c = 9.441 Å, α = 113.84°, β = 91.18° and γ = 109.04° (Hartung et al., Acta Crystallographica C, 2003; COD 2013624). The relaxed volume is 7.7% smaller. In the measured cell, the relaxed fractional coordinates put every atom but H within 0.13 Å of its measured place, and every H within 0.28 Å. A measured place of H is often rough, above all where it was found with X-rays, which hardly see H and put it too near the atom that it is bonded to."], "notes_on_the_results": {"notes": ["DFT reaches this structure both by itself and after a learned potential has taken the relaxation's first steps. No distortion of lower symmetry was looked for, except any that an order of spins or orbitals brings, so the crystal may be unstable against one.", "Its volume ends 8% smaller than in the measured structure from which it began. The calculation leaves out thermal and zero-point expansion.", "The strongest bonds, judged by their lengths, form separate C₈H₁₁O₃NS₂ groups, and the shortest contact between those is H–H at 2.35 Å. Between atoms other than H it is C–O at 3.10 Å.", "No moments survive from a start with parallel spins.", "The band gap is indirect, from the zone-boundary point k = (0.5, −0.5, 0.5) to the zone-boundary point k = (0.5, 0, −0.5). The least direct gap lies at a point near k = (−0.5, 0.3, 0.25). Here k is in the reciprocal axes of the conventional cell."]}, "run_times": {"relaxation_and_ground_state": ["The learned potential PET-MAD, first guess at the structure, which DFT may not use (50 atoms): 36 s on 4 vCPUs (AMD EPYC).", "r²SCAN+rVV10 single point, 2 runs (50 atoms, 3×3×3 k-mesh, spin-polarised): 12 to 14 s each on 16 vCPUs (AMD EPYC).", "r²SCAN+rVV10 relaxation, 3 runs (50 atoms): from 16 s (12 k-points, 11 steps) to 37 s (3×3×3 k-mesh, 16 steps) on 16 vCPUs (AMD EPYC), summing to 71 s.", "r²SCAN+rVV10 single point with band energies, 2 runs (50 atoms, 3×3×3 k-mesh): 18 s (bands at 61 k-points) and 28 s (bands at 108 k-points) on 16 vCPUs (AMD EPYC).", "Together these used 41 vCPU-minutes."]}}